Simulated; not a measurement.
{"property": "core-level binding energies and their shifts (XPS)", "surface": "Si(100)-(2×1), with one OH and one H on each dimer, and every OH on the same side of the row", "species": "NiCp2 (bis(cyclopentadienyl)nickel), after a reaction on the surface. 2 of its C are each bonded to 1 Si of the surface. It has gone into one of the slab's bonds. Within the adsorbate 2 Ni–C bonds opened. Within the slab 1 Si–Si bond opened.", "structure_from": "r²SCAN+rVV10 in our DFT code relaxed it, after a search with a learned potential. That search was for the whole adsorbate and met this product on the way, so other products may lie lower, and the barrier to it wasn't calculated. In that functional it lies at -0.93 eV from the clean slab and the free adsorbate.", "series": ["Core levels of the products of the adsorption of the compounds MCp2 on Si(100)-(2×1), with one OH and one H on each dimer, and every OH on the same side of the row, changing the central atom M", "Core levels of the products of the adsorption of NiCp2 on Si(100), changing how the surface is ended"], "slab": "The slab was cut from the bulk crystal, with 7 atomic layers and an H-capped back. The lowest 2 layers and their H are held. The best arrangements from annealing with the learned potential PET-MAD-S were at most 0.01 eV lower in DFT. Here its cell has 56 Si, 34 H, 4 O, Ni and 10 C in all, on 1.18 nm², which makes 0.85 of the added species per nm². The clean face is metastable, as a rearranged form of a slab of 84 atoms lies about 0.8 eV lower in r²SCAN+rVV10.", "definition": "A binding energy is the energy that takes one electron out of that atom's core shell, with the other electrons relaxed and the nuclei held, as in the main line of an X-ray photoelectron spectrum (XPS). It counts from the clean face's vacuum level, with the substrate's own lines held where they are on the clean face, as spectra are aligned in practice. A measured spectrum counts from the sample's Fermi level, and so lies several eV lower, so it's the distances between the lines here, the substrate's included, that compare with one. A shift is this line less the other, so that a positive one is a higher binding energy. Its initial-state part is the change in the depth of the shell's Kohn–Sham level without a hole, and its final-state part is the rest, which is negative where the hole is better screened. Satellites, multiplets and vibrations are left out.", "method": "Plane-wave PAW DFT in VASP 6.6.1, in r²SCAN, HSE06 and PBEsol, all on that one structure, with a cutoff of 450 eV, real-space projectors, Gaussian smearing of 0.05 eV, a shifted 2×2 mesh, and the Coulomb kernel cut off across the vacuum. The PAW files are Si_GW, H, O, Ni and C. Each energy is the difference of two self-consistent total energies, with and without the hole (ΔSCF). The hole is spherical and has no spin, and the rest of the core is frozen. The runs have no spin. The electron leaves the slab. Our own classical correction turns the thin slab, with a hole in every cell, into a thick solid with one hole. It treats the hole as a charge in a layered dielectric (after Komsa and Pasquarello, Phys. Rev. Lett. 110, 095505, 2013), whose permittivity is the slab's own answer to a field in r²SCAN. With a hole the bands' fillings are held, with few or no empty bands, so VASP's warnings of too few bands and of their order are expected. The energy is minimised until a step gains under 3 meV, or for at most 16 steps (twice, if those still gain over 30), in PBEsol from the ground state's orbitals, and then in each other functional from the last one's. That aims at the state which grows out of the ground state, though where the hole pulls an empty level down, electrons can drift into it. HSE06 took one point of that mesh, plus r²SCAN's change from there to the whole mesh. Charges are Bader's, from critic2, and count the hole's own. They're only a rough guide to a shift, since a hole makes its atom's basin swell, and the border between two atoms of one element moves easily. So a species' gain of Bader electrons overstates what the hole draws from the slab, most of all where its atom is bonded to the surface. A bond here is a distance within about 0.4 Å of the sum of two covalent radii.", "scale": "The calculation gives only differences, so each functional is made to match one measured line of each element, which no shift depends on: Ni 2p3/2 at 852.8 eV from the Fermi level in NiAl (as given by Hsu et al., 1988), with HSE06 made to match r²SCAN on Ni(CO)4 gas instead; C 1s at 290.84 eV in CH4 gas (as given by Wang and Chong, 2025); Si 2p3/2 at 107.1 eV in SiH4 gas (our estimate from the 107.3 eV that Ozaki et al., 2016 give for Si 2p, which we take for the doublet's centre). ", "known_errors": "Our lab check was on bare and ended faces of Si, Ge, diamond and SiC, small organic molecules on Si and Ge, and bare III–V faces. r²SCAN missed 31 measured shifts between two lines of one element in one sample by 0.12 eV on average, or 25% of their mean size (HSE06 by 0.12 eV and PBEsol by 0.14 eV), and by 0.6 at most, and had the right sign in 24 of the 25 of 0.2 eV or more. It missed 6 distances between lines of unlike elements by 0.17 eV on average, or 0.06% (HSE06 by 0.16 eV and PBEsol by 0.24 eV), and by 0.3 at most. In a change of those from one species or surface to another it missed by 0.23 eV, or 25% of the changes' mean size. That met our own marks. It had no case like this one, with such a species on this sort of substrate, so these values' errors may be larger. A transition metal's own line in a compound is less sure: r²SCAN missed 6 measured shifts of Ti, Cr, Fe and Co between gases by 0.45 eV on average, or 18% (HSE06 by 0.30 eV). The scale of Ni is set in a metallic crystal, and carries over to other materials less well. On such scales r²SCAN's binding energies of gases were off from measurements by -0.1 to +0.1 eV for Sn, -1.2 to -0.3 eV for Ti, -1.1 to -0.3 eV for Cr, +0.3 to +0.4 eV for Fe and +0.2 to +0.9 eV for Co (at most 0.3%), and no other element was tested. A distance between such a line and another element's has that error too, and shifts between like compounds should be surer. On the molecules by which we chose the PAW files, r²SCAN's shifts differed on average from those of all-electron PySCF, whose whole core relaxes, by 0.08 eV for Ni (8%; 3 molecules; 0.23 eV in the final-state part alone), 0.05 eV for C (1%; 10 molecules; 0.03 eV in the final-state part alone) and 0.18 eV for Si (7%; 6 molecules; 0.11 eV in the final-state part alone). In tests on a few insulators and semiconductors, a line moved by 0.03 eV on average and 0.16 at most with the holes twice as far apart, at the same coverage (21 holes, in PBEsol); by 0.03 eV on average and 0.10 at most with a thicker slab (9 holes, in PBEsol); by 0.01 eV on average and 0.08 at most with a finer k-mesh (15 holes, in PBEsol); by 0.03 eV on average and 0.13 at most with a cutoff of 600 eV and exact projectors (9 holes, in r²SCAN). No shift of a surface species from a free molecule was checked against measurements, and such a one also has the error of the face's vacuum level. The lines are for this coverage, and include the field of the species in the other cells. In three PBEsol tests outside metals, a quarter of the coverage moved a line by 0.14 to 0.37 eV, or 14 to 27% of the species' change to the vacuum level. A line also depends on its structure: bonds 0.02 Å shorter moved one molecule's Hf 4f by 0.22 eV.", "substrate": {"about": "Its own lines are of a hole on one atom near the clean slab's middle, which is only 6 Å under its outermost atoms, moved by their initial-state shifts to the mean of that element's atoms there.", "binding_energy_eV": {"Si 2p3/2": {"r²SCAN": 103.57, "HSE06": 103.68, "PBEsol": 103.71}}, "standard_deviation_of_those_atoms'_levels_in_r²SCAN_eV": {"Si": 0.15}, "electronic_permittivity_in_the_slab's_middle_in_r²SCAN": 11.2, "change_of_the_vacuum_level_from_the_clean_face's_in_r²SCAN_eV": -0.12}, "lines": [{"line": "Ni 2p3/2", "atom": "Ni1", "which_is": "Ni in C10H10Ni, bonded to 8 C", "atoms_like_it_with_itself": 1, "bond_lengths_ang": {"C": "1.89 to 2.15"}, "height_over_the_clean_face's_outermost_heavy_atom_ang": 2.7, "binding_energy_eV": {"r²SCAN": 858.16, "HSE06": 858.62, "PBEsol": 858.05}, "shifts": [{"from": "free Ni(CO)4's Ni bonded to 4 C", "eV": {"r²SCAN": -3.66, "HSE06": -3.2, "PBEsol": -3.72}, "initial-state_part_in_r²SCAN_eV": -2.3, "final-state_part_in_r²SCAN_eV": -1.36}], "in_r²SCAN": {"bader_charge_without_and_with_the_hole_e": [0.57, 0.63], "species'_gain_of_bader_electrons_with_the_hole": 0.29, "correction_for_the_hole's_images_already_included_eV": 3.17}}, {"line": "C 1s", "atom": "C2", "which_is": "C in C10H10Ni, bonded to H and 2 C, and to Si of the surface", "atoms_like_it_with_itself": 2, "bond_lengths_ang": {"H": [1.1], "C": [1.52, 1.56], "surface Si": [1.91]}, "height_over_the_clean_face's_outermost_heavy_atom_ang": 0.1, "binding_energy_eV": {"r²SCAN": 288.68, "HSE06": 288.75, "PBEsol": 288.78}, "shifts": [{"from": "free CH4's C bonded to 4 H", "eV": {"r²SCAN": -2.16, "HSE06": -2.09, "PBEsol": -2.06}, "initial-state_part_in_r²SCAN_eV": 1.18, "final-state_part_in_r²SCAN_eV": -3.34}], "in_r²SCAN": {"bader_charge_without_and_with_the_hole_e": [-0.63, -1.32], "species'_gain_of_bader_electrons_with_the_hole": 0.33, "range_of_the_like_atoms'_initial-state_shifts_from_this_one_eV": [0.0, 0.08], "correction_for_the_hole's_images_already_included_eV": 3.01}}, {"line": "C 1s", "atom": "C3", "which_is": "C in C10H10Ni, bonded to H, 2 C and Ni", "atoms_like_it_with_itself": 8, "bond_lengths_ang": {"H": [1.08], "C": [1.42, 1.44], "Ni": [2.06]}, "height_over_the_clean_face's_outermost_heavy_atom_ang": 4.0, "binding_energy_eV": {"r²SCAN": 289.12, "HSE06": 289.2, "PBEsol": 289.18}, "shifts": [{"from": "free CH4's C bonded to 4 H", "eV": {"r²SCAN": -1.72, "HSE06": -1.64, "PBEsol": -1.66}, "initial-state_part_in_r²SCAN_eV": 1.15, "final-state_part_in_r²SCAN_eV": -2.87}], "in_r²SCAN": {"bader_charge_without_and_with_the_hole_e": [-0.06, -1.24], "species'_gain_of_bader_electrons_with_the_hole": 0.21, "range_of_the_like_atoms'_initial-state_shifts_from_this_one_eV": [-0.17, 0.36], "correction_for_the_hole's_images_already_included_eV": 3.44}}, {"line": "Si 2p3/2", "atom": "Si4", "which_is": "surface Si bonded to O and 2 Si, and to C of the species", "atoms_like_it_with_itself": 1, "bond_lengths_ang": {"O": [1.67], "Si": [2.36, 2.36], "species C": [1.91]}, "height_over_the_clean_face's_outermost_heavy_atom_ang": -1.4, "binding_energy_eV": {"r²SCAN": 104.61, "HSE06": 104.73, "PBEsol": 104.62}, "shifts": [{"from": "the substrate's own line", "eV": {"r²SCAN": 1.04, "HSE06": 1.04, "PBEsol": 0.91}, "initial-state_part_in_r²SCAN_eV": 0.52, "final-state_part_in_r²SCAN_eV": 0.52}], "in_r²SCAN": {"bader_charge_without_and_with_the_hole_e": [1.52, 0.35], "correction_for_the_hole's_images_already_included_eV": 2.83}}, {"line": "Si 2p3/2", "atom": "Si5", "which_is": "surface Si bonded to H and 2 Si, and to C of the species", "atoms_like_it_with_itself": 1, "bond_lengths_ang": {"H": [1.5], "Si": [2.34, 2.35], "species C": [1.92]}, "height_over_the_clean_face's_outermost_heavy_atom_ang": -1.4, "binding_energy_eV": {"r²SCAN": 103.91, "HSE06": 104.01, "PBEsol": 103.97}, "shifts": [{"from": "the substrate's own line", "eV": {"r²SCAN": 0.34, "HSE06": 0.33, "PBEsol": 0.26}, "initial-state_part_in_r²SCAN_eV": -0.07, "final-state_part_in_r²SCAN_eV": 0.41}], "in_r²SCAN": {"bader_charge_without_and_with_the_hole_e": [1.3, -0.06], "correction_for_the_hole's_images_already_included_eV": 2.82}}], "agreement_of_the_functionals": {"shifts_whose_sign_they_agree_on": 5, "shifts_whose_sign_they_disagree_on": 0, "their_mean_span": "0.18 eV, or 10% of the shifts' mean size"}, "clean_face's_top_atoms'_binding_energies_in_r²SCAN_eV": ["Si bonded to O and 3 Si, 1.5 Å deep: 104.55", "Si bonded to H and 3 Si, 1.5 Å deep: 103.77", "Si bonded to 4 Si, 2.8 Å deep: 103.48"], "structure": {"about": "In Å, with z along the outward normal. The atoms with lines are numbered, and the rest of the species and the slab's nearest atoms follow.", "cell_ang": [[10.872, 0.0, 0.0], [0.0, 10.872, 0.0], [0.0, 0.0, 26.0]], "atoms": ["Ni1 0.00 0.00 0.00", "C2 -0.08 1.04 -2.55", "C3 1.61 0.23 1.27", "Si4 -0.98 1.73 -4.09", "Si5 1.70 -0.93 -4.12", "C 0.97 1.48 1.09", "C -0.38 1.34 1.54", "C -0.55 0.03 2.08", "C 0.67 -0.67 1.89", "H 2.63 -0.01 1.01", "H 1.41 2.37 0.66", "H -1.14 2.11 1.51", "H -1.45 -0.37 2.50", "H 0.87 -1.69 2.16", "C -1.10 0.47 -1.58", "C -0.88 -0.94 -1.38", "C 0.53 -1.08 -1.57", "C 1.04 -0.04 -2.55", "H 0.33 1.97 -2.16", "H -2.05 0.97 -1.42", "H -1.59 -1.70 -1.11", "H 1.05 -2.02 -1.43", "H 1.97 0.41 -2.18", "H 2.68 -1.90 -3.54", "O -2.12 2.76 -3.42", "H -3.34 -0.66 -2.14", "H -1.78 3.55 -2.98", "Si 3.02 0.46 -5.47", "Si 0.27 -2.27 -5.42", "Si 0.40 3.06 -5.46", "Si -2.34 0.33 -5.41", "H -1.20 -3.61 -2.84", "H 4.26 1.90 -2.83", "O 1.68 4.39 -2.69", "O -3.91 -1.19 -2.71", "Si 3.91 2.27 -4.24", "Si 2.19 3.98 -4.23", "Si -1.54 -3.19 -4.23", "Si -3.29 -1.50 -4.23"]}, "run_times": ["the ground state of a slab in VASP, in PBEsol and then r²SCAN, with its answer to a field (105 atoms): 627 s on 16 vCPUs (AMD EPYC).", "the ground state of a slab in VASP, in PBEsol and then r²SCAN and then HSE06 (105 atoms): 725 s on 16 vCPUs (Intel Xeon).", "a core hole of a slab in VASP, in PBEsol and then r²SCAN, 5 runs (105 atoms): 343 to 472 s each on 16 vCPUs (AMD EPYC, Intel Xeon).", "a core hole of a slab in VASP, in PBEsol and then r²SCAN and then HSE06, 5 runs (105 atoms): 346 to 650 s each on 16 vCPUs (AMD EPYC, Intel Xeon)."]}